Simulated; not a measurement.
{"formula": "Nd2US5", "space_group": "Pnma", "property": "orbital make-up of the electronic states", "method": {"name": "r²SCAN, with Löwdin's projections of the states", "program": "our DFT code", "known_error": "In our tests on 61 crystals, our DFT code and VASP agreed within 0.05 eV on a centre and 1 point on a share nine times in ten, but another choice of orbitals often changes a share by 10 to 60% of itself, and typically moves a centre by 0.1 eV, or by 0.3 for an early metal's d and 0.7 for a metal's p."}, "notes": ["Our DFT code projects the states on free atoms' orbitals, made orthogonal by Löwdin's method, and our own script averages over energy, so counts and shares are approximate.", "A shell's centre is the mean energy of the middle 80% of its filled states, over all its element's atoms, and its marks are the means around their 10% and 90% points. Its count includes its share of the bonds, so a formally empty shell has one too.", "In reality the 5f states of U are much changed by spin–orbit coupling and by correlation, which are left out, so their figures are only a rough guide.", "The shares of the highest filled and the lowest empty state are means over any states that are degenerate with them. Those within 0.3 eV can differ, since a flatter band nearby can outweigh that state.", "The rest of the states lies in shells that aren't named, such as most elements' outer s, or in no orbital, as between the atoms. Most metals' empty p shells aren't projected on, so their neighbours' counts and shares take in part of that weight.", "The d shells of Nd and U are wide enough to take in part of the neighbours' states, so their weight in the filled states can be too high.", "The remaining notes are on the crystal's structure and ground state.", "Nd is calculated as trivalent, with its 4f electrons held in the core, so their moment and levels are left out. Its PAW file is pslibrary's, regenerated with an added f projector that was set by agreement with VASP.", "A partly filled 5f shell has several states in r²SCAN, and a calculation can end in one that is up to 0.1 eV per atom above the lowest, with another gap and another ranking of the magnetic orders.", "The ground state's moments on uranium are the spins alone, without the orbital moments that spin–orbit coupling brings. The real moments on uranium, and their order, may be quite different, or they may vanish.", "r²SCAN puts the filled 5f levels of uranium too high and the empty ones too low, so the real gap may be much wider than r²SCAN's.", "The ground state's band edges weren't searched for again with spin–orbit coupling, so its gap with that may be too wide. The ground state's two gaps alone don't show whether spin–orbit coupling has inverted the bands.", "With spin–orbit coupling a gap in r²SCAN is usually too narrow, unless the bands are inverted, so it needn't be nearer the real one than the gap without.", "The ground state's values with spin–orbit coupling are our DFT code's without it, plus the changes that VASP finds in r²SCAN, since our DFT code can't add it with our PAW files that hold 4f electrons in the core.", "r²SCAN can choose the wrong magnetic order, or give one to a crystal that really has none."], "caution": "The crystal's structure or ground state is in some doubt; see the notes after the results.", "values": {"filled_shells": {"Nd 5d": {"electrons_per_atom": 1.8, "centre_eV": null, "lower_mark_eV": null, "upper_mark_eV": -2.1}, "U 6d": {"electrons_per_atom": 2.4, "centre_eV": null, "lower_mark_eV": null, "upper_mark_eV": -2.3}, "U 5f": {"electrons_per_atom": 2.8, "centre_eV": -1.02, "lower_mark_eV": -3.0, "upper_mark_eV": -0.2}, "S 3p": {"electrons_per_atom": 4.6, "centre_eV": -3.18, "lower_mark_eV": -4.8, "upper_mark_eV": -1.7}}, "shares_within_0.3_eV_of_the_valence_band_top_percent": {"U 5f": 78, "S 3p": 16, "Nd 5d": 3, "U 6d": 2, "the rest": 2}, "shares_within_0.3_eV_of_the_conduction_band_bottom_percent": {"U 5f": 78, "Nd 5d": 9, "S 3p": 6, "U 6d": 4, "the rest": 3}, "shares_of_the_highest_filled_state_percent": {"U 5f": 71, "S 3p": 24, "U 6d": 2, "Nd 5d": 1, "the rest": 2}, "shares_of_the_lowest_empty_state_percent": {"U 5f": 48, "Nd 5d": 35, "U 6d": 6, "S 3p": 4, "the rest": 6}, "other_spins_edge_below_the_valence_band_top_eV": 1.09, "other_spins_edge_above_the_conduction_band_bottom_eV": 0.33, "top_and_bottom_have_opposite_spins": false}, "structure": {"cell": {"a": 11.917, "b": 8.148, "c": 7.543}, "sites": [["Nd", "8d", 0.177, 0, 0.0215], ["U", "4c", 0.0102, 0.25, 0.5726], ["S", "4c", 0.0009, 0.25, 0.9561], ["S", "4c", 0.1856, 0.25, 0.3297], ["S", "4c", 0.2861, 0.25, 0.8026], ["S", "8d", 0.0959, 0.5411, 0.661]], "relaxed_in": "r²SCAN", "starting_structure": "a calculated one from the Materials Project"}, "ground_state": {"method": "r²SCAN", "program": "our DFT code", "energy_above_hull_meV_per_atom": 0, "magnetic_order_without_4f_moments": "ferromagnetic", "kind_of_order_is_decided_in_this_method": false}, "notes_on_the_results": {"notes": ["Part of Nd 5d lies far down, among the s bands, which pull its lower mark down to −11.8 eV, and can pull its centre too, which comes out at −4.30 eV, so neither is given as a value.", "Part of U 6d lies far down, among the s bands, which pull its lower mark down to −12.8 eV, and can pull its centre too, which comes out at −5.29 eV, so neither is given as a value.", "Energies are from the valence-band top, and states are counted down to −12 eV, or −17 for Nd 5d, U 6d and S 3p. A shell may have gaps between its marks, so its centre is a mean and needn't be a level. Weight in a distant band can pull a mark far out, and the centre too.", "The remaining notes are on the crystal's structure and ground state.", "The magnetic order is undecided, since the lowest states are too close to rank with confidence.", "The gap depends on the order: in r²SCAN and on the same k-points, another state, with opposed spins and no net moment, has a gap that is 0.10 eV wider."]}, "run_times": {"this_property": ["Our DFT code, r²SCAN single point with density of states (32 atoms, 48 k-points, 280-point k-mesh for the density of states, spin-polarised): 8.1 min on 16 vCPUs (AMD EPYC)."]}}